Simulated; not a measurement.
{"title": "A matched pair for the selective deposition of HfO₂: Hf(MeCp)₂Me₂, with no inhibitor, on TiSi₂(001) and on SiO₂", "precursor": "Hf(MeCp)₂Me₂ [dimethylbis(methylcyclopentadienyl)hafnium]", "series": ["Selective deposition: Hf(MeCp)₂Me₂ [dimethylbis(methylcyclopentadienyl)hafnium], with no inhibitor, on two surfaces. The first is each member in turn, and the second is amorphous SiO₂ with 4.1 OH per nm²", "Selective deposition: each precursor, with no inhibitor, on two surfaces. The first is bare C54-TiSi₂(001), and the second is amorphous SiO₂ with 4.1 OH per nm²"], "method": "Plane-wave PAW DFT, on periodic slabs. Learned potentials quenched any glass and proposed the poses and paths, and r²SCAN+rVV10 refined the lowest, so it gives the structures, bond lengths and charges. The other functionals' energies are single points on those structures, with hybrids only where the slab has a gap. A lower pose or path may exist, and only a few sorts of first reaction were searched.", "known_errors": "Such calculations failed our test of whether they predict a measured selectivity. A kinetic rule, which we fixed beforehand, turned their energies into a call of growth on one surface, on the other, or with no selectivity. It was right for 22 of 50 published cases (44%), where always saying “no selectivity” is right for 25. Of the 25 selective cases it got 6 and had 3 backwards, and it called 9 of the other 25 selective. Where all the functionals agreed it was right for 19 of 38. On 24 further cases it got 11, as does that same guess. This tests the slabs, the energies and that rule together, and says nothing of any one energy's accuracy. The simpler comparisons of rates that are given here weren't tested themselves, and neither they nor the methods' agreement should be read as a forecast of whether or where a film grows. Each surface is one small, ideal patch, which is taken to stay as it is. A rate is that of the most reactive site that was found, however scarce, so a face with few such sites can seem as reactive as one with many. Steps, grain boundaries, dirt, later reactions, the precursor's decomposition in the gas and the growth of nuclei are left out, so a ratio of first steps' rates isn't a film's selectivity. This method's transition states missed our check against measurements: r²SCAN+rVV10 put 18 of 19, mostly of small molecules on silicon and metals, lower against the gas than experiments do, and was off by 0.38 eV on average (76% of their mean size, or 3.7 decades in a rate at 250 °C), and rev-vdW-DF2 by 0.30 eV (59%). A second check judged r²SCAN+rVV10's mean errors by pass marks that we fixed beforehand. Its measurements are mostly of small molecules, and its desorptions mostly of weakly bound ones, near 200 K. The 55 free-energy barriers to desorption from metals were 22% off, mostly too high, which passes, but is no better than guessing one value for all (rev-vdW-DF2 was 30% off, mostly too low, and misses). Without Au and Ag r²SCAN+rVV10's error is 32%, which would miss. The 31 on bare oxides and graphite were 18% off, which passes (rev-vdW-DF2 was 29% off, and misses). The 20 prefactors of desorption were 1.5 decades off, mostly too high, which only just passes, but is no better than guessing one value for all. The 16 free-energy barriers to a first reaction on metals were 26% off, mostly too low, which misses (rev-vdW-DF2 was 26% off, mostly too low, and misses). The 14 free-energy barriers to a layer's decomposition on metals were 51% off, mostly too high, which misses, and is no better than guessing one value for all (rev-vdW-DF2 was 50% off, and misses). The worst was four times too high, in a perfect layer that left its fragments no free site, and 3 more layers gave no value. The 10 chances that a precursor reacts at a collision were 4.2 decades off, too high in 8, which misses, and is no better than guessing one value for all (rev-vdW-DF2 was 4.0 decades off, too high in 8, and misses). About half of those references are our estimates from the dose that saturates a face, whereas the calculation is for its best site. The 12 chances that H₂ or CH₄ reacts at a collision with a metal were 1.6 decades off, too high in 12, which passes (rev-vdW-DF2 was 1.0 decades off, too high in 10, and passes). The 43 full layers' densities were 27% off, which misses. On metals the outcome was right for 42 of 43 molecules that react on heating, and 18 of 27 that leave whole, which misses. Another 5 of its slowest cases hadn't ended. No rate was checked for a precursor of Mo, Ru or Hf, on a native oxide, or for any precursor on a layer. The TiSi₂(001) slab isn't in its lowest form. The values here count from the slab as it was prepared, unless they say otherwise. We didn't test whether a state has taken a lower form. The SiO₂ slab isn't in its lowest form. The values here count from the slab as it was prepared, unless they say otherwise.", "definitions": "Energies are electronic ones, in eV, with no zero-point term. A binding energy, a top and a reaction energy count from the surface and the molecule apart, and are negative where they lie lower. A reaction's top is its highest saddle, or what stands in for one, and its products may lie higher still. Its barrier is that top above the whole molecule's bound state, as it's given. No barrier was searched between that state and the gas or a path's start, so the desorption barrier is taken as the binding's size. A reaction's values are those of the site where its path was followed, and its product may lie lower at another. A table of the fastest reaction's rates takes each method's own fastest at each temperature. A star marks what is bound to the surface, and ·H a molecule or ligand that has taken up a hydrogen.", "rates": {"about": "Rates are by transition-state theory, from each named method's energies on r²SCAN+rVV10's structures, with a value for each temperature. The spread is the range of the methods' logarithms. rev-vdW-DF2 and optB88-vdW are close kin, so their agreement shows little. Gases are ideal, with their translation, rigid rotation, symmetry number and spin. Calculated vibrations are r²SCAN+rVV10's harmonic ones, of the whole molecule and of the surface's light atoms that it engages. A small imaginary one counts as real, and any under 50 cm⁻¹ is raised to that. Estimated vibrations come from a rule of ours, which turns a gas's rigid motions into soft vibrations and is fitted to calculated ones, so their prefactors are only typical ones. On 919 calculated states, most of them outside that fit, it misses the free energy's thermal part by 12% on average (about 13-fold in a rate at 280 °C), and by far more with bulky ligands, so it's shifted to match a like calculated state where there is one. Every site is taken to cover 0.2 nm², to match the calculated one, to ignore its neighbours and to trap each molecule that strikes it while it's empty. Desorption follows from that by detailed balance. “At once” marks a constant over kT/h, about 10¹³ s⁻¹, where this theory fails and no spread is given. A reaction's rate is how fast an unreacted site is converted for good, if that were its only reaction. A product can fall back until its by-product leaves, or until a further step uses it up, which is assumed to take a second. Only the time that a site spends unreacted is counted, so a rate can exceed that step's. An H atom that splits off an arriving molecule on a metal is assumed not to return. The rate includes the wait for a molecule, so it can't exceed the collisions, and methods that all reach that limit may still differ on the barrier. Tunnelling, other conformers and a weakly bound molecule's free gliding are left out, so the spread isn't the whole error. These are single steps on an ideal face, and not rates of growth.", "celsius": [150, 250, 350], "pressures_Pa": {"precursor": 10}}, "surfaces": {"TiSi₂(001)": {"is": "bare C54-TiSi₂(001)", "note": "This four-layer slab takes a slight (2×1) distortion, which is calculated and not a measured one.", "work_function_eV": {"r²SCAN+rVV10": 3.84}}, "SiO₂": {"is": "amorphous SiO₂ with 4.1 OH per nm²", "note": "This is one patch of 1.5 nm² of one glass, whose sites differ from each other and from other patches'. It has strained small rings, and hollows about 5 Å deep.", "slab's_band_edges_from_the_vacuum_eV": {"r²SCAN+rVV10": {"highest_filled": -8.15, "lowest_empty": -1.93}, "HSE06-D3(BJ)": {"highest_filled": -9.09, "lowest_empty": -1.75}}}}, "precursor_on_the_clean_surfaces": {"TiSi₂(001)": {"cell": "1.57 nm², 96 atoms before the gas, 3×3 k-points and 510 eV", "doubts": ["Some of these results are doubtful; see the notes after them."], "whole_molecule": {"shortest_distances_Å": {"its C to the face's Ti": 2.49}, "bader_charge_of_the_bound_molecule_e": -0.06, "binding_energy_eV": {"r²SCAN+rVV10": -1.75, "rev-vdW-DF2": -1.52, "optB88-vdW": -1.73, "spread": "0.23 eV (13%)"}, "vibrations": "calculated", "desorption": {"log10_prefactor_per_second_at_250_C": 18.3, "log10_rate_constant_per_second": {"r²SCAN+rVV10": [-1.6, 2.2, 4.8], "rev-vdW-DF2": [1.1, 4.4, 6.6], "optB88-vdW": [-1.4, 2.3, 4.9], "spread": [2.7, 2.2, 1.8]}}}, "fastest_reaction_by_r²SCAN+rVV10_at_250_C": {"equation": "Hf(MeCp)₂Me₂ → C₁₄H₁₉Hf* + H*, by C–H scission", "doubts": ["Some of these results are doubtful; see the notes after them."], "sort": "scission of one of its C–H bonds", "lengths_at_its_top_Å": {"C–H, parting": 1.52}, "bader_charge_of_the_gas's_atoms_at_its_end_e": -1.28, "reaction_energy_eV": {"r²SCAN+rVV10": -0.92, "rev-vdW-DF2": -0.83, "optB88-vdW": -0.9, "spread": "0.09 eV (10%)"}, "vibrations": "calculated", "log10_prefactor_per_second_at_250_C": 11.6, "notes_on_the_results": {"doubts": ["By r²SCAN+rVV10 at 250 °C its H could return within a second, so its rate holds only if that H is carried off."]}}, "other_reactions": [{"equation": "Hf(MeCp)₂Me₂ → Hf(MeCp)₂Me* + Me*", "doubts": ["Some of these results are doubtful; see the notes after them."], "r²SCAN+rVV10": {"reaction_energy_eV": -1.97}, "notes_on_the_results": {"doubts": ["At 250 °C its product mostly falls back.", "Its saddle is very loose, or another motion's."]}}], "notes_on_the_results": {"doubts": ["The face has rearranged under the bound molecule, in that 5 of its Si–Si and 2 of its Ti–Si bonds parted. The binding includes that, and no barrier to it was searched for."]}}}, "comparison": {"about": "These are calculated steps on ideal slabs, and no forecast of whether or where a film grows, even where the methods agree. A rule that we built on such steps called 22 of 50 published cases of selective deposition rightly (44%), where always saying “no selectivity” gets 25. What follows comes from the same states as the rates above. The precursor's uptake is how often an empty site gains it for at least a second. Where the bound molecule stays that long, every collision is assumed to count, less any that a calculated saddle before that state turns back. Otherwise it's the collisions times the chance of its likeliest reaction that leaves its central atom there. It has a range where a product can fall back or carry that atom off, or where the whole molecule, if it ignored its neighbours, would fill most sites but leaves within a second, as the further step that uses that state up takes a second or no time. Where r²SCAN+rVV10 has a by-product leave within that second, its calculated exit is the further step, and gives no range.", "log10_of_the_precursor's_uptake_on_TiSi₂(001)_over_that_on_SiO₂": {"r²SCAN+rVV10": [0.7, 1.7, 2.3], "rev-vdW-DF2": [1.4, 2.3, 2.6], "optB88-vdW": [0.0, 0.0, 0.3], "spread": [1.4, 2.3, 2.3]}, "at_250_C": "By r²SCAN+rVV10, on TiSi₂(001) the precursor is taken up by reacting (Hf(MeCp)₂Me₂ → C₁₄H₁₉Hf* + H*, by C–H scission), at about 10^4 s⁻¹. On TiSi₂(001) that holds only if the H that it loses doesn't return, which is unlikely unless it reacts further, as the step is uphill in free energy even with that H gone as H₂. On SiO₂ the precursor is taken up by reacting (O–H* + Hf(MeCp)₂Me₂ → O–Hf(MeCp)₂Me* + CH₄), at about 10^2 s⁻¹. Its calculated uptake is at least tenfold faster on TiSi₂(001) by r²SCAN+rVV10 and rev-vdW-DF2, but within tenfold on the two by optB88-vdW. It's over 1 s⁻¹ on both by all 3 methods."}, "run_times": {"about": "Measured hours of all the calculations that this pair draws on, most of which other records share. A card is a GPU.", "programs": ["dft", "dft", "PET-MAD-S 1.6.0", "dft-python", "simple-dftd3 1.7"], "r²SCAN+rVV10": {"core_hours": 1443.42, "card_hours": 0.21}, "rev-vdW-DF2": {"core_hours": 54.93}, "optB88-vdW": {"core_hours": 50.28}, "HSE06-D3(BJ)": {"core_hours": 1.34, "card_hours": 0.05}, "ωB97M-V": {"core_hours": 5.69, "card_hours": 0.12}, "searches, and other runs": {"core_hours": 245.2, "card_hours": 0.08}}}